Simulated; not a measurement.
{"material": "amorphous SiO₂/largely crystalline HfO₂ with an oxide layer of 75% Y and 25% Ta", "family": "dipole layers between amorphous silica and largely crystalline hafnia", "design": {"dopant": "Y", "codopant": "Ta", "share": 25}, "added_cations_1e14_per_cm2": {"Ta": 1.81, "Y": 5.44}, "method": "Learned potentials made this structure. NEP89 quenched the two films, and PET-MAD relaxed them, and then, with every mass set to 25 u, melted the middle of the stack at 5000 K, held it at 3200 K for 4.5 ps, cooled it to 1400 K in 9 ps and then to 100 K, and relaxed it. r²SCAN at 500 eV (PAW, Γ point, dipole correction) then relaxed it for up to 12 steps, towards 0.12 eV/Å. Atoms tagged 0 stayed where the potentials put them, and those tagged 2 moved as one body. The undoped stacks' and crystalline oxides' values were calculated beforehand in the DFT code, with the same PAW files. A threshold shift is the vacuum step of a blank, which is the same stack with a layer of HfO₂, less this stack's.", "check_against_measurements": "This method missed its check: for six elements, differences between mean shifts were 0.32 V off, where 0.25 was allowed and predicting no change gives 0.44. That supports a large change's direction, and not its size. The other quantities are unchecked. Measured with Y alone, in other stacks: −0.14 V for 0.1 nm of its oxide, and −0.22 V for 0.7 nm (Zheng et al., IEEE Transactions on Electron Devices, 2022).", "limits": "There is no silicon channel, gate metal or fixed charge, and the layer was put at the interface by hand. The potentials have no explicit long-range electrostatics. PET-MAD's energies favour large dipoles more than r²SCAN's do, so it probably exaggerates differences between layers. The slab's free faces can set its gap. The melt's height is fixed by an assumed volume for each oxide, which the added thickness mostly repeats.", "note": "This is one small glass. Its step scatters from glass to glass by 0.6 to 1.2 V, depending on the layer, so only the mean of many is a prediction. A state's shares are as the DFT code divides it among the atoms, and another division would give other shares.", "zero_of_the_shifts": "The blank only adds HfO₂ to HfO₂, which should shift nothing, yet its vacuum step lies 0.26 ± 0.05 V from that of the stack with no layer, for an unknown cause. So the zero of these shifts is unsure by about that much, and those from the blank were mostly more negative than the measured ones. This layer's mean shift is negative from the blank and positive from the stack with no layer, so the calculation doesn't show which way it moves a threshold.", "threshold_shift_of_all_cells_V": {"mean": -0.205, "standard_error": 0.072, "cells": 128, "mean_from_the_stack_with_no_layer": 0.06}, "r2SCAN": {"vacuum_step_hafnia_less_silica_eV": -0.003, "slab_gap_eV": 4.092, "highest_filled_state_shares": {"O": 0.96, "Si": 0.0, "Hf": 0.04, "Y": 0.0, "Ta": 0.0}, "lowest_empty_state_shares": {"O": 0.48, "Si": 0.07, "Hf": 0.09, "Y": 0.06, "Ta": 0.3}, "threshold_shift_V": -0.731, "largest_force_left_eV_per_angstrom": 0.089, "dopants": {"Ta": {"effective_coordination_number": 5.96, "oxygen_bond_angstrom": 2.007, "share_of_its_oxygens_on_Si": 0.0, "share_of_its_oxygens_on_Hf": 1.0}, "Y": {"effective_coordination_number": 4.99, "oxygen_bond_angstrom": 2.236, "share_of_its_oxygens_on_Si": 0.46, "share_of_its_oxygens_on_Hf": 0.62}}, "Si_O_Si_bridges": 41, "oxygens_on_one_Si": 14, "O_O_bonds": 0}, "structure_from_the_learned_potentials": {"cell_angstrom": [10.5, 10.5, 29.0], "elements": "O O Si O O O O O O O Si O O O Si Si O O Si Si O O Si Si O O Si O Si Si O Si Si Si Si Si O Si Si O Si O Si O O O O O Si O O O O O O Si O O O O O O O Si O O Si O O O O O O Hf Hf Hf O O O Hf O O O O O Hf O O O Hf Hf Hf O O O Hf O O O O O Hf O O O O O O O Hf O O O O Hf O Hf O O Hf Hf O O O Hf O O O O O Hf O Hf Hf Hf Hf O Hf O O O Hf O Hf O O Y O O O O O Y O O O Ta O O O Y Y Ta O Y Y", "tags": "1010001011010010111101101000001110001111111110101111000010000010000101112211222121112211111212222121121221212212111112122111222222211112111222211111111111111111111111", "positions_angstrom": [[8.62, 8.757, 10.045], [10.096, 2.97, 6.055], [4.797, 0.104, 15.394], [10.276, 7.886, 8.178], [8.275, 9.634, 7.535], [0.673, 5.413, 7.297], [8.231, 4.682, 10.422], [6.567, 9.819, 5.39], [1.088, 6.26, 9.72], [6.184, 1.718, 12.276], [7.968, 6.648, 6.404], [5.777, 3.955, 10.776], [10.433, 0.871, 7.6], [6.603, 4.826, 8.396], [8.275, 8.985, 11.6], [10.237, 1.318, 6.045], [4.357, 7.664, 12.293], [0.456, 1.098, 12.152], [9.416, 1.42, 11.934], [1.481, 4.983, 10.609], [8.426, 7.992, 5.548], [3.862, 2.44, 11.3], [5.849, 7.255, 11.949], [3.906, 7.888, 7.954], [1.825, 8.274, 11.576], [9.047, 0.356, 5.421], [1.273, 0.52, 8.431], [5.052, 3.951, 6.574], [8.095, 9.594, 5.922], [8.754, 8.41, 8.487], [6.603, 6.577, 13.219], [2.486, 9.158, 10.401], [3.205, 2.654, 9.779], [2.573, 0.771, 5.891], [4.541, 2.48, 7.025], [5.128, 10.182, 6.055], [3.178, 10.365, 11.241], [8.14, 6.917, 13.77], [6.606, 8.095, 16.072], [8.861, 7.86, 12.602], [6.7, 5.011, 10.013], [6.62, 8.76, 11.723], [5.281, 3.035, 12.006], [2.64, 4.179, 9.823], [1.803, 5.363, 12.128], [2.347, 10.496, 7.326], [5.388, 3.809, 13.435], [4.578, 6.407, 7.805], [9.347, 3.573, 10.036], [0.155, 4.043, 10.906], [6.226, 6.468, 10.575], [9.053, 2.042, 10.444], [7.896, 7.128, 7.973], [5.435, 1.147, 6.737], [3.135, 2.264, 6.229], [9.962, 4.317, 7.017], [8.994, 2.571, 12.989], [4.354, 2.448, 8.632], [2.32, 7.533, 7.715], [6.473, 6.124, 6.047], [8.878, 5.3, 6.294], [1.109, 0.936, 5.21], [3.75, 8.543, 9.467], [0.96, 6.769, 8.191], [9.624, 3.639, 8.464], [4.681, 8.892, 6.94], [5.628, 5.337, 7.198], [1.915, 1.778, 9.281], [3.78, 10.468, 5.131], [0.834, 0.442, 15.395], [2.162, 9.219, 18.36], [1.261, 9.791, 9.493], [5.835, 5.616, 21.858], [7.089, 2.114, 23.44], [2.219, 5.349, 15.894], [6.057, 2.019, 19.799], [8.558, 5.618, 22.045], [5.835, 2.114, 21.858], [5.797, 0.365, 23.814], [2.444, 7.052, 13.179], [5.796, 7.371, 23.814], [4.67, 2.085, 18.321], [7.097, 3.652, 19.387], [9.817, 5.695, 18.148], [0.543, 3.866, 23.806], [9.674, 7.366, 22.333], [2.058, 2.052, 17.929], [1.986, 7.111, 19.724], [4.627, 0.308, 20.232], [3.428, 0.418, 18.504], [0.528, 2.145, 16.334], [7.092, 9.113, 23.44], [9.998, 0.402, 20.201], [3.31, 2.117, 22.054], [5.838, 9.111, 21.856], [9.672, 3.866, 22.332], [0.543, 0.366, 23.807], [8.838, 5.511, 13.93], [8.559, 9.115, 22.046], [4.36, 5.725, 18.458], [9.953, 7.414, 20.191], [4.422, 7.369, 22.344], [10.131, 8.753, 17.948], [8.239, 7.364, 23.863], [2.984, 3.866, 23.866], [7.255, 7.496, 20.025], [5.796, 3.868, 23.815], [6.848, 4.033, 15.934], [8.237, 3.866, 23.858], [1.834, 9.115, 23.439], [9.984, 3.798, 20.238], [0.542, 7.366, 23.807], [1.938, 8.627, 14.286], [1.95, 3.636, 19.959], [6.037, 5.604, 19.698], [5.775, 6.723, 16.039], [0.681, 5.406, 19.624], [0.586, 5.61, 21.85], [4.678, 3.901, 20.202], [1.836, 5.614, 23.438], [7.091, 5.616, 23.439], [4.702, 7.38, 20.226], [7.104, 0.37, 19.5], [7.194, 8.531, 17.534], [9.673, 0.367, 22.334], [3.307, 9.119, 22.054], [2.983, 0.367, 23.869], [3.308, 5.618, 22.052], [0.582, 2.114, 21.852], [8.239, 0.365, 23.861], [4.424, 0.367, 22.345], [5.644, 9.194, 15.36], [8.638, 7.342, 18.529], [0.592, 9.219, 19.719], [6.12, 9.166, 19.726], [4.424, 3.869, 22.343], [7.277, 5.846, 18.147], [3.439, 3.77, 18.478], [1.013, 6.161, 14.502], [0.584, 9.111, 21.852], [8.556, 2.115, 22.045], [1.836, 2.116, 23.438], [2.982, 7.366, 23.867], [5.286, 5.018, 15.204], [1.907, 0.572, 19.93], [4.615, 9.04, 18.348], [7.321, 2.509, 14.5], [8.559, 10.497, 12.06], [2.671, 7.194, 16.831], [1.777, 4.908, 17.862], [5.917, 1.236, 15.448], [3.572, 0.082, 16.459], [0.029, 4.335, 13.519], [3.589, 5.922, 14.415], [4.026, 0.197, 13.914], [3.897, 4.197, 16.39], [0.682, 2.108, 19.722], [10.062, 2.285, 18.177], [7.953, 7.833, 15.106], [1.338, 3.571, 15.183], [1.869, 10.496, 13.275], [8.384, 3.994, 17.617], [3.446, 7.475, 18.593], [9.242, 2.804, 15.761], [1.289, 8.955, 16.343], [5.09, 10.385, 12.115]]}, "structure_after_r2SCAN": {"cell_angstrom": [10.5, 10.5, 29.0], "elements": "O O Si O O O O O O O Si O O O Si Si O O Si Si O O Si Si O O Si O Si Si O Si Si Si Si Si O Si Si O Si O Si O O O O O Si O O O O O O Si O O O O O O O Si O O Si O O O O O O Hf Hf Hf O O O Hf O O O O O Hf O O O Hf Hf Hf O O O Hf O O O O O Hf O O O O O O O Hf O O O O Hf O Hf O O Hf Hf O O O Hf O O O O O Hf O Hf Hf Hf Hf O Hf O O O Hf O Hf O O Y O O O O O Y O O O Ta O O O Y Y Ta O Y Y", "tags": "1010001011010010111101101000001110001111111110101111000010000010000101112211222121112211111212222121121221212212111112122111222222211112111222211111111111111111111111", "positions_angstrom": [[8.63, 8.771, 10.031], [10.096, 2.97, 6.055], [5.205, 0.158, 15.059], [10.276, 7.886, 8.178], [8.275, 9.634, 7.535], [0.673, 5.413, 7.297], [8.1, 4.306, 10.466], [6.567, 9.819, 5.39], [0.975, 6.167, 9.676], [6.332, 1.808, 11.807], [7.968, 6.648, 6.404], [5.498, 4.165, 10.692], [10.433, 0.871, 7.6], [6.603, 4.826, 8.396], [8.351, 8.949, 11.602], [10.237, 1.318, 6.045], [4.413, 7.573, 12.072], [0.693, 1.004, 12.194], [9.671, 1.276, 11.847], [1.438, 4.938, 10.576], [8.426, 7.992, 5.548], [3.861, 2.348, 11.241], [5.94, 7.257, 11.88], [3.906, 7.888, 7.954], [1.872, 7.956, 11.256], [9.047, 0.356, 5.421], [1.273, 0.52, 8.431], [5.052, 3.951, 6.574], [8.095, 9.594, 5.922], [8.754, 8.41, 8.487], [6.617, 6.554, 13.189], [2.466, 9.118, 10.364], [3.182, 2.656, 9.75], [2.573, 0.771, 5.891], [4.541, 2.48, 7.025], [5.128, 10.182, 6.055], [3.109, 10.26, 11.3], [8.201, 6.789, 13.672], [6.696, 8.054, 15.895], [8.909, 7.773, 12.547], [6.7, 4.975, 10.004], [6.69, 8.777, 11.726], [5.298, 3.044, 11.837], [2.624, 4.17, 9.791], [1.79, 5.287, 12.09], [2.347, 10.496, 7.326], [5.471, 3.704, 13.3], [4.578, 6.407, 7.805], [9.365, 3.394, 10.02], [0.136, 3.975, 10.877], [6.498, 6.5, 10.543], [9.337, 1.8, 10.305], [7.896, 7.128, 7.973], [5.435, 1.147, 6.737], [3.135, 2.264, 6.229], [9.962, 4.317, 7.017], [9.16, 2.509, 12.749], [4.354, 2.448, 8.632], [2.32, 7.533, 7.715], [6.473, 6.124, 6.047], [8.878, 5.3, 6.294], [1.109, 0.936, 5.21], [3.803, 8.653, 9.406], [0.96, 6.769, 8.191], [9.624, 3.639, 8.464], [4.681, 8.892, 6.94], [5.628, 5.337, 7.198], [1.906, 1.781, 9.256], [3.78, 10.468, 5.131], [0.907, 0.311, 15.309], [2.214, 9.18, 17.807], [1.246, 9.793, 9.481], [5.962, 5.542, 21.467], [7.216, 2.04, 23.048], [2.331, 5.228, 15.593], [6.17, 1.941, 19.421], [8.685, 5.544, 21.654], [5.962, 2.041, 21.466], [5.924, 0.291, 23.423], [2.523, 7.064, 12.966], [5.923, 7.297, 23.423], [4.763, 2.029, 17.963], [7.195, 3.592, 19.032], [9.938, 5.665, 17.785], [0.67, 3.793, 23.415], [9.801, 7.292, 21.942], [2.159, 2.017, 17.584], [2.068, 7.142, 19.317], [4.734, 0.222, 19.813], [3.551, 0.335, 18.049], [0.655, 2.086, 16.078], [7.219, 9.039, 23.048], [10.136, 0.335, 19.815], [3.437, 2.043, 21.663], [5.965, 9.037, 21.465], [9.799, 3.792, 21.94], [0.67, 0.292, 23.416], [8.842, 5.356, 13.674], [8.686, 9.041, 21.655], [4.425, 5.659, 18.143], [10.081, 7.316, 19.828], [4.549, 7.295, 21.953], [10.16, 8.673, 17.623], [8.366, 7.29, 23.472], [3.111, 3.792, 23.475], [7.356, 7.406, 19.731], [5.923, 3.795, 23.424], [6.994, 4.109, 15.645], [8.364, 3.792, 23.467], [1.961, 9.041, 23.048], [10.087, 3.748, 19.828], [0.669, 7.292, 23.416], [2.17, 8.748, 13.964], [2.063, 3.564, 19.636], [6.134, 5.544, 19.34], [5.72, 6.783, 15.889], [0.785, 5.347, 19.275], [0.712, 5.536, 21.459], [4.797, 3.827, 19.838], [1.963, 5.54, 23.047], [7.218, 5.542, 23.048], [4.807, 7.358, 19.819], [7.22, 0.305, 19.149], [7.242, 8.525, 17.353], [9.8, 0.293, 21.942], [3.434, 9.045, 21.663], [3.11, 0.293, 23.478], [3.435, 5.544, 21.661], [0.709, 2.04, 21.461], [8.366, 0.291, 23.47], [4.55, 0.293, 21.954], [5.943, 9.199, 15.046], [8.731, 7.27, 18.244], [0.741, 9.151, 19.31], [6.226, 9.1, 19.332], [4.551, 3.795, 21.951], [7.377, 5.802, 17.803], [3.554, 3.694, 18.167], [1.05, 6.282, 14.429], [0.711, 9.038, 21.461], [8.682, 2.041, 21.654], [1.963, 2.042, 23.047], [3.109, 7.292, 23.476], [5.388, 5.054, 14.987], [2.038, 0.463, 19.505], [4.69, 8.998, 17.917], [7.485, 2.628, 14.187], [8.739, 10.423, 12.072], [2.762, 7.076, 16.469], [1.853, 4.81, 17.527], [6.377, 1.218, 15.249], [3.881, 0.248, 15.987], [0.069, 4.197, 13.411], [3.668, 5.827, 14.112], [4.544, 0.309, 13.541], [4.04, 4.141, 16.115], [0.808, 2.015, 19.36], [10.138, 2.192, 17.835], [8.105, 7.601, 15.082], [1.587, 3.406, 14.834], [2.276, 10.8, 13.476], [8.525, 3.975, 17.316], [3.547, 7.435, 18.189], [9.495, 2.996, 15.377], [1.148, 8.588, 15.926], [5.195, 10.487, 11.587]]}, "run_times": ["melt and quench of 2 cells with the learned potential PET-MAD, 64 runs (166 atoms): 3,038 to 5,411 s each on 4 vCPUs (AMD EPYC).", "r²SCAN relaxation, 128 runs (166 atoms): 117 to 782 s each on 16 vCPUs (AMD EPYC, Intel Xeon).", "HSE06 single point, 4 runs (166 atoms): 373 to 841 s each on 16 vCPUs (AMD EPYC, Intel Xeon)."]}